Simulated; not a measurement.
{"formula": "Na2HoMoO4(PO4)", "space_group": "Ibca", "property": "elastic stiffness", "method": {"name": "r²SCAN, from the stresses under small strains with the atoms relaxed, at 0 K", "program": "our DFT code", "known_error": "In our tests of r²SCAN on semiconductors and insulators without moments, the bulk modulus was typically 6% from the measured one (167 crystals), and the shear modulus 4%, mostly too high (57)."}, "notes": ["The remaining notes are on the crystal's structure and ground state.", "Ho is calculated as trivalent, with its 4f electrons held in the core, so their moment and levels are left out. Its PAW file is pslibrary's, regenerated with an added f projector that was set by agreement with VASP.", "The gap in r²SCAN is usually too narrow, but the 4f levels that are left out, above all Pr's and Tb's, can really lie inside a wide gap, and make the real one narrower still."], "caution": "Some of these results are doubtful; see the notes after them.", "values": {"bulk_modulus_GPa": null, "shear_modulus_GPa": null, "young_modulus_GPa": null, "poisson_ratio": null, "elastically_stable": null, "elastic_constants_GPa": null, "density_g_per_cm3": 4.19}, "structure": {"cell": {"a": 6.847, "b": 12.029, "c": 17.937}, "sites": [["Na", "16f", 0.0086, 0.0544, 0.1538], ["Ho", "8d", 0.25, 0.3207, 0], ["Mo", "8e", 0, 0.25, 0.3222], ["P", "8d", 0.25, 0.0679, 0], ["O", "16f", 0.0375, 0.1297, 0.7687], ["O", "16f", 0.0743, 0.1477, 0.0073], ["O", "16f", 0.2108, 0.228, 0.3788], ["O", "16f", 0.2391, 0.0082, 0.5685]], "relaxed_in": "r²SCAN", "starting_structure": "a calculated one from the Materials Project"}, "ground_state": {"method": "r²SCAN", "program": "our DFT code", "energy_above_hull_meV_per_atom": 21, "magnetic_order_without_4f_moments": "none"}, "notes_on_the_results": {"notes": ["A strain of about 1% moves atoms by up to 0.32 Å, too far for the stresses to be taken as linear in it, so there are no reliable elastic constants. The crystal is very soft along that motion, or unstable. Atoms of the site Na move furthest, one of them roughly along b, under the strain ε₂ = +1%, ε₅ = −1.5% (x along a and y in the plane of a and b).", "A linear fit to the stresses all the same gives, in GPa, C₁₁ = 133, C₁₂ = 41.8, C₁₃ = 36.3, C₂₂ = 137, C₂₃ = 38.3, C₃₃ = 102, C₄₄ = 23.4, C₅₅ = 1.8, C₆₆ = 25.5 (atoms relaxed under strains of about 1%, x along a and y in the plane of a and b). Hill's mean of those gives a bulk modulus of 66.6 GPa and a shear modulus of 17.2 GPa. These numbers may be far off, and don't count as results."]}, "run_times": {"this_property": ["Our DFT code, r²SCAN relaxation in a fixed cell for the elastic constants, 6 runs (52 atoms, 45 k-points): from 35 s (7 steps) to 3.7 min (9 steps) on 16 vCPUs, summing to 9.2 min."]}}